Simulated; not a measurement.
{"formula": "Cu2TeBr", "space_group": "P4mm", "property": "Bader charges", "method": {"name": "r²SCAN+rVV10, with Bader's analysis of the density", "program": "our DFT code", "known_error": "In our tests on over 100 crystals, our DFT code's and VASP's mean charges of an element differed by 0.01 e in the median, and by about 0.3 e at most, in perchlorates, where our DFT code's match a calculation with all the electrons."}, "notes": ["A Bader charge is not an oxidation state: in a salt it's usually smaller, and in an alloy it also counts how the atoms share the space.", "Our own script averages the atoms' charges, and gives any maximum of the density on a bond between two like atoms of a non-metal or metalloid to those atoms.", "Electrons between the atoms, as in an electride, count as an atom's unless the density has a maximum there.", "The values leave out spin–orbit coupling.", "The remaining notes are on the crystal's structure and ground state.", "r²SCAN binds monovalent Cu in halides too weakly against divalent Cu and the metal, by 0.3 to 0.5 eV for each Cu atom in our tests against measurement. So it makes the real CuCl, CuBr and CuI unstable, and halides with less Cu too stable."], "structure": {"cell": {"a": 3.765, "c": 6.452}, "sites": [["Cu", "2c", 0.5, 0, 0], ["Te", "1a", 0, 0, 0.2668], ["Br", "1b", 0.5, 0.5, 0.732]], "relaxed_in": "r²SCAN+rVV10", "starting_structure": "a calculated one from the Alexandria database"}, "values": {"mean_charges_e": {"Cu": 0.31, "Te": -0.11, "Br": -0.5}, "mean_basin_volumes_Å3": {"Cu": 13.3, "Te": 34.2, "Br": 30.6}}, "ground_state": {"method": "r²SCAN+rVV10", "program": "our DFT code", "energy_above_hull_meV_per_atom": 19, "magnetic_order": "none"}, "run_times": {"this_property": ["Our DFT code, r²SCAN+rVV10 single point with Bader charges (4 atoms, 2,268 k-points): 38 s on 4 vCPUs (Intel Xeon)."]}}